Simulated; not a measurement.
{"formula": "MnGeO2", "space_group": "P2_1", "property": "band gap", "method": {"name": "HSE06, without phonons or spin–orbit coupling", "program": "dft", "known_error": "In our tests on eight chalcogenides of divalent manganese, HSE06 missed the measured gap by 0.3 eV on average, and was about 1 eV too narrow in the one oxide."}, "notes": ["Whether the gap is direct is judged in the zone of the magnetic cell, which is twice as large as the crystal's primitive cell and folds its bands.", "The remaining notes are on the crystal's structure and ground state.", "r²SCAN+U+rVV10 can choose the wrong magnetic order, or give one to a crystal that really has none."], "structure": {"cell": {"a": 3, "b": 4.663, "c": 7.418, "beta": 90.07}, "sites": [["Mn", "2a", 0.2473, 0, 0.3457], ["Ge", "2a", 0.2493, 0.0314, 0.7955], ["O", "2a", 0.2495, 0.787, 0.5918], ["O", "2a", 0.2506, 0.3343, 0.1129]], "relaxed_in": "r²SCAN+U+rVV10 (U = 1.7 eV on Mn)", "starting_structure": "a calculated one from the Alexandria database"}, "values": {"band_gap_eV": 2.32, "gap_type": "indirect", "least_direct_gap_eV": 2.68, "sizes_of_the_largest_moments_within_atomic_spheres_μB": {"Mn": 4.03}}, "ground_state": {"method": "r²SCAN+U+rVV10", "program": "dft", "energy_above_hull_meV_per_atom": 197, "band_gap_eV": 1.67, "magnetic_order": "antiferromagnetic"}, "notes_on_the_results": {"notes": ["The remaining notes are on the crystal's structure and ground state.", "The crystal's structure is within 0.1 Å of space group Pmn2_1.", "The crystal's relaxation began in space group Cmc2_1 with 8 atoms in the primitive cell, and didn't keep that symmetry."]}, "run_times": {"this_property": ["HSE06 single point with band energies (16 atoms, 36 k-points, bands at 5 k-points, spin-polarised): 57 s on 16 vCPUs (AMD EPYC)."]}}